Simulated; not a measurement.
{"formula": "Y2ScP2", "space_group": "P4/mbm", "property": "orbital make-up of the electronic states", "method": {"name": "r²SCAN, with Löwdin's projections of the states", "program": "our DFT code", "known_error": "In our tests on 61 crystals, our DFT code and VASP agreed within 0.05 eV on a centre and 1 point on a share nine times in ten, but another choice of orbitals often changes a share by 10 to 60% of itself, and typically moves a centre by 0.1 eV, or by 0.3 for an early metal's d and 0.7 for a metal's p."}, "notes": ["Our DFT code projects the states on free atoms' orbitals, made orthogonal by Löwdin's method, and our own script averages over energy, so counts and shares are approximate.", "A shell's centre is the mean energy of the middle 80% of its filled states, over all its element's atoms, and its marks are the means around their 10% and 90% points. Its count includes its share of the bonds, so a formally empty shell has one too.", "Energies are from the Fermi level, and states are counted down to −17 eV. A shell may have gaps between its marks, so its centre is a mean and needn't be a level. Weight in a distant band can pull a mark far out, and the centre too.", "Densities of states are of both spins, and are converged to about 5%, except beside narrow peaks and in dips. Those at the Fermi level are averaged over about 0.1 eV, so beside a steep edge they take in its tail.", "The rest of the states lies in shells that aren't named, such as most elements' outer s, or in no orbital, as between the atoms. Most metals' empty p shells aren't projected on, so their neighbours' counts and shares take in part of that weight.", "The d shells of Y and Sc are wide enough to take in part of the neighbours' states, so their weight in the filled states and at the Fermi level can be too high."], "caution": "The crystal's structure or ground state is in some doubt; see the notes after the results.", "structure": {"cell": {"a": 7.371, "c": 3.9}, "sites": [["Y", "4g", 0.1552, 0.6552, 0], ["Sc", "2b", 0, 0, 0.5], ["P", "4h", 0.3445, 0.8445, 0.5]], "relaxed_in": "r²SCAN", "starting_structure": "a calculated one from the Alexandria database"}, "values": {"filled_shells": {"Y 4d": {"electrons_per_atom": 2.2, "centre_eV": null, "lower_mark_eV": null, "upper_mark_eV": -0.5}, "Sc 3d": {"electrons_per_atom": 1.8, "centre_eV": -1.87, "lower_mark_eV": -5.8, "upper_mark_eV": -0.1}, "P 3p": {"electrons_per_atom": 3.9, "centre_eV": -3.54, "lower_mark_eV": -4.9, "upper_mark_eV": -2.0}}, "states_at_the_fermi_level_per_eV_per_atom": 0.77, "mean_states_per_eV_per_atom_in_ranges_from_the_fermi_level": {"−1.5 to 0 eV": 0.39, "−0.3 to 0 eV": 0.6, "0 to 0.3 eV": 0.86, "0 to 1.5 eV": 0.74}, "shares_at_the_fermi_level_percent": {"Y 4d": 48, "Sc 3d": 42, "P 3p": 3, "the rest": 8}, "states_at_the_fermi_level_per_eV_per_atom_of_its_element": {"Y 4d": 0.92, "Sc 3d": 1.62, "P 3p": 0.059}}, "ground_state": {"method": "r²SCAN", "program": "our DFT code", "energy_above_hull_meV_per_atom": 71, "magnetic_order": "none", "kind_of_order_is_decided_in_this_method": false}, "notes_on_the_results": {"notes": ["Part of Y 4d lies far down, among the s bands, which pull its lower mark down to −8.5 eV, and can pull its centre too, which comes out at −2.97 eV, so neither is given as a value.", "Within 1.5 eV of the Fermi level the density of states, per eV and atom and averaged over about 0.1 eV, is highest (1.10) at +0.95 eV. It stays above half of that from +0.78 to +1.28 eV. Within 1.5 eV of the Fermi level it is lowest (0.030) at −0.50 eV.", "The remaining notes are on the crystal's structure and ground state.", "The magnetic order is undecided, since the lowest states are too close to rank with confidence."]}, "run_times": {"this_property": ["Our DFT code, r²SCAN single point with density of states (10 atoms, 225 k-points, 1,377-point k-mesh for the density of states): 13 s on 16 vCPUs (AMD EPYC)."]}}